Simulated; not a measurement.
{"material": "amorphous SiO₂/largely crystalline HfO₂ with an oxide layer of 50% Ba and 50% Li", "family": "dipole layers between amorphous silica and largely crystalline hafnia", "design": {"dopant": "Li", "codopant": "Ba", "share": 50}, "added_cations_1e14_per_cm2": {"Ba": 3.63, "Li": 3.63}, "method": "Learned potentials made this structure. NEP89 quenched the two films, and PET-MAD relaxed them, and then, with every mass set to 25 u, melted the middle of the stack at 5000 K, held it at 3200 K for 4.5 ps, cooled it to 1400 K in 9 ps and then to 100 K, and relaxed it. r²SCAN at 500 eV (PAW, Γ point, dipole correction) then relaxed it for up to 12 steps, towards 0.12 eV/Å. Atoms tagged 0 stayed where the potentials put them, and those tagged 2 moved as one body. The undoped stacks' and crystalline oxides' values were calculated beforehand in the DFT code, with the same PAW files. A threshold shift is the vacuum step of a blank, which is the same stack with a layer of HfO₂, less this stack's.", "check_against_measurements": "This method missed its check: for six elements, differences between mean shifts were 0.32 V off, where 0.25 was allowed and predicting no change gives 0.44. That supports a large change's direction, and not its size. The other quantities are unchecked. No measured shift was compared for Ba. No measured shift was compared for Li.", "limits": "There is no silicon channel, gate metal or fixed charge, and the layer was put at the interface by hand. The potentials have no explicit long-range electrostatics. PET-MAD's energies favour large dipoles more than r²SCAN's do, so it probably exaggerates differences between layers. The slab's free faces can set its gap. The melt's height is fixed by an assumed volume for each oxide, which the added thickness mostly repeats.", "note": "This is one small glass. Its step scatters from glass to glass by 0.6 to 1.2 V, depending on the layer, so only the mean of many is a prediction. A state's shares are as the DFT code divides it among the atoms, and another division would give other shares.", "zero_of_the_shifts": "The blank only adds HfO₂ to HfO₂, which should shift nothing, yet its vacuum step lies 0.26 ± 0.05 V from that of the stack with no layer, for an unknown cause. So the zero of these shifts is unsure by about that much, and those from the blank were mostly more negative than the measured ones.", "threshold_shift_of_all_cells_V": {"mean": -1.158, "standard_error": 0.077, "cells": 126, "mean_from_the_stack_with_no_layer": -0.893}, "r2SCAN": {"vacuum_step_hafnia_less_silica_eV": -0.256, "slab_gap_eV": 4.178, "highest_filled_state_shares": {"Si": 0.0, "O": 0.95, "Hf": 0.05, "Ba": 0.0, "Li": 0.0}, "lowest_empty_state_shares": {"Si": 0.26, "O": 0.68, "Hf": 0.01, "Ba": 0.04, "Li": 0.02}, "threshold_shift_V": -1.766, "largest_force_left_eV_per_angstrom": 0.101, "dopants": {"Ba": {"effective_coordination_number": 5.25, "oxygen_bond_angstrom": 2.689, "share_of_its_oxygens_on_Si": 0.74, "share_of_its_oxygens_on_Hf": 0.47}, "Li": {"effective_coordination_number": 3.17, "oxygen_bond_angstrom": 1.953, "share_of_its_oxygens_on_Si": 0.69, "share_of_its_oxygens_on_Hf": 0.38}}, "Si_O_Si_bridges": 41, "oxygens_on_one_Si": 15, "O_O_bonds": 0}, "structure_from_the_learned_potentials": {"cell_angstrom": [10.5, 10.5, 29.0], "elements": "Si O Si O Si O Si Si O O O Si O Si O O O Si O O O O Si O Si O O O O Si O O O O O O Si Si Si Si Si O O O O O Si O O O O O O O O O Si O O O Si Si O O O Si O Si O O Si Si O O Hf Hf O O Hf O Hf O O O O Hf Hf O Hf O Hf O O Hf O O O O O Hf O Hf O O O O Hf O O O O Hf O O Hf O O Hf Hf O O Hf O Hf Hf O Hf O O O Hf O O O Hf O O O O O O Hf Hf O Ba Li Ba Li O O O O O Li Ba O Ba Li", "tags": "01010000111111011111110110011001001011101000011110000010000101001101001012122112212112211222111221112121111122121111221112221212122122122212122211111111111111", "positions_angstrom": [[3.743, 9.258, 7.474], [6.03, 2.718, 11.003], [0.996, 9.025, 6.632], [3.922, 1.26, 10.984], [5.669, 6.847, 7.64], [3.729, 0.395, 7.687], [1.188, 6.043, 6.313], [9.689, 3.949, 6.082], [4.619, 9.93, 17.874], [2.426, 5.873, 11.098], [7.908, 3.533, 12.63], [8.663, 1.151, 9.58], [9.889, 3.56, 14.389], [1.857, 4.264, 11.091], [6.398, 7.084, 9.065], [7.987, 5.492, 14.411], [7.149, 9.228, 13.683], [5.985, 3.2, 15.957], [0.532, 4.458, 9.95], [8.659, 10.483, 10.623], [7.407, 2.986, 15.127], [1.504, 2.446, 11.013], [3.985, 4.706, 6.434], [1.086, 5.496, 14.957], [2.289, 1.052, 11.254], [5.349, 4.508, 5.508], [6.988, 3.467, 7.342], [8.685, 2.652, 10.296], [2.093, 0.242, 12.637], [10.188, 5.199, 8.747], [9.614, 4.097, 7.709], [3.433, 8.079, 12.434], [8.946, 6.193, 9.032], [3.477, 3.138, 6.673], [1.078, 4.386, 12.527], [4.702, 2.614, 8.754], [6.296, 9.678, 15.003], [8.324, 3.966, 14.148], [4.524, 2.675, 10.372], [4.295, 1.884, 7.37], [7.483, 3.466, 11.094], [2.595, 9.152, 6.325], [4.532, 5.652, 7.685], [8.241, 4.316, 5.376], [0.747, 9.041, 8.243], [3.485, 3.831, 10.761], [0.91, 4.096, 14.094], [7.698, 7.455, 11.22], [1.099, 3.275, 19.414], [8.18, 1.117, 6.338], [0.695, 7.567, 5.966], [9.844, 1.242, 8.347], [0.072, 10.287, 6.144], [0.232, 5.026, 5.495], [1.79, 0.126, 10.007], [2.716, 5.594, 5.909], [6.854, 4.629, 6.191], [5.634, 1.477, 6.558], [7.288, 1.22, 8.749], [4.829, 9.972, 14.232], [9.772, 1.103, 6.696], [0.937, 7.064, 14.533], [5.046, 8.304, 7.137], [3.22, 8.6, 8.867], [7.233, 4.937, 10.485], [7.616, 6.447, 9.996], [6.85, 6.189, 6.7], [1.77, 9.109, 9.478], [0.929, 5.877, 7.924], [10.278, 2.436, 5.898], [2.179, 7.284, 11.785], [7.044, 1.832, 7.253], [9.608, 0.008, 17.834], [3.105, 3.048, 21.611], [2.803, 2.28, 16.094], [1.856, 6.54, 23.198], [5.96, 4.795, 23.621], [6.858, 4.634, 19.608], [3.415, 10.052, 19.422], [0.71, 4.791, 23.624], [1.857, 3.042, 23.197], [7.105, 1.059, 19.279], [8.355, 3.042, 21.612], [9.605, 1.358, 20.031], [9.145, 2.98, 17.96], [9.768, 8.29, 22.093], [7.107, 3.043, 23.198], [6.712, 6.386, 17.919], [3.034, 2.908, 19.494], [0.712, 8.291, 23.618], [4.519, 8.294, 22.093], [5.634, 10.044, 21.808], [4.07, 4.778, 19.88], [5.383, 4.847, 18.132], [6.875, 0.254, 16.017], [0.712, 1.293, 23.62], [8.354, 6.546, 21.611], [2.145, 0.987, 18.589], [2.122, 3.126, 14.478], [5.571, 8.145, 17.858], [3.153, 4.796, 23.57], [8.211, 6.505, 19.343], [0.382, 6.539, 21.808], [0.982, 7.185, 12.906], [4.509, 8.253, 19.956], [2.081, 8.549, 19.251], [8.438, 10.055, 19.472], [9.474, 8.212, 19.925], [0.384, 3.043, 21.807], [3.103, 10.042, 21.61], [2.164, 8.013, 15.066], [9.769, 4.791, 22.094], [5.501, 4.756, 15.981], [3.669, 3.407, 17.691], [0.242, 1.618, 18.317], [4.187, 6.616, 17.888], [8.404, 1.296, 23.569], [1.855, 10.041, 23.195], [2.915, 9.699, 14.171], [4.263, 1.363, 20.024], [1.524, 5.929, 18.457], [9.769, 1.293, 22.094], [5.961, 1.293, 23.623], [7.105, 6.544, 23.196], [7.865, 2.891, 19.485], [3.154, 8.293, 23.568], [2.974, 6.761, 19.495], [3.153, 1.294, 23.563], [7.191, 8.58, 18.942], [8.401, 4.794, 23.566], [4.519, 4.794, 22.094], [9.491, 4.871, 19.909], [8.404, 8.293, 23.57], [8.353, 10.044, 21.612], [0.101, 4.615, 18.164], [5.633, 3.043, 21.809], [3.104, 6.543, 21.611], [5.962, 8.296, 23.62], [6.376, 2.992, 17.564], [0.38, 10.042, 21.808], [4.768, 2.262, 15.499], [4.521, 1.293, 22.092], [7.107, 10.043, 23.199], [5.633, 6.545, 21.806], [5.967, 9.598, 11.394], [5.914, 0.891, 17.671], [0.44, 8.34, 17.404], [0.245, 2.612, 9.643], [1.323, 8.179, 10.691], [9.348, 6.178, 17.672], [0.955, 2.942, 16.905], [5.97, 8.279, 15.871], [10.046, 7.673, 15.015], [8.744, 6.488, 15.795], [9.405, 8.843, 12.538], [2.366, 0.392, 15.624], [5.686, 6.473, 14.046], [8.16, 1.521, 16.322]]}, "structure_after_r2SCAN": {"cell_angstrom": [10.5, 10.5, 29.0], "elements": "Si O Si O Si O Si Si O O O Si O Si O O O Si O O O O Si O Si O O O O Si O O O O O O Si Si Si Si Si O O O O O Si O O O O O O O O O Si O O O Si Si O O O Si O Si O O Si Si O O Hf Hf O O Hf O Hf O O O O Hf Hf O Hf O Hf O O Hf O O O O O Hf O Hf O O O O Hf O O O O Hf O O Hf O O Hf Hf O O Hf O Hf Hf O Hf O O O Hf O O O Hf O O O O O O Hf Hf O Ba Li Ba Li O O O O O Li Ba O Ba Li", "tags": "01010000111111011111110110011001001011101000011110000010000101001101001012122112212112211222111221112121111122121111221112221212122122122212122211111111111111", "positions_angstrom": [[3.743, 9.258, 7.474], [6.083, 2.659, 11.002], [0.996, 9.025, 6.632], [3.965, 1.227, 10.946], [5.669, 6.847, 7.64], [3.729, 0.395, 7.687], [1.188, 6.043, 6.313], [9.689, 3.949, 6.082], [4.815, 9.786, 17.707], [2.453, 5.88, 10.884], [7.992, 3.565, 12.566], [8.669, 1.096, 9.56], [10.092, 3.392, 14.239], [1.93, 4.263, 11.021], [6.398, 7.084, 9.065], [8.262, 5.381, 14.408], [7.273, 9.121, 13.583], [6.193, 3.031, 15.81], [0.529, 4.444, 9.938], [8.675, 10.398, 10.563], [7.633, 2.827, 15.01], [1.576, 2.453, 10.962], [3.985, 4.706, 6.434], [1.199, 5.417, 14.9], [2.335, 1.043, 11.218], [5.349, 4.508, 5.508], [6.988, 3.467, 7.342], [8.728, 2.583, 10.297], [2.142, 0.207, 12.58], [10.188, 5.199, 8.747], [9.614, 4.097, 7.709], [3.5, 8.071, 12.262], [8.946, 6.193, 9.032], [3.477, 3.138, 6.673], [1.224, 4.418, 12.471], [4.702, 2.614, 8.754], [6.423, 9.559, 14.905], [8.533, 3.856, 14.086], [4.576, 2.647, 10.378], [4.295, 1.884, 7.37], [7.524, 3.426, 11.055], [2.595, 9.152, 6.325], [4.532, 5.652, 7.685], [8.241, 4.316, 5.376], [0.747, 9.041, 8.243], [3.581, 3.826, 10.806], [1.09, 4.022, 14.016], [7.676, 7.327, 11.266], [1.326, 3.12, 19.241], [8.18, 1.117, 6.338], [0.695, 7.567, 5.966], [9.844, 1.242, 8.347], [0.072, 10.287, 6.144], [0.232, 5.026, 5.495], [1.803, 0.144, 9.965], [2.716, 5.594, 5.909], [6.854, 4.629, 6.191], [5.634, 1.477, 6.558], [7.288, 1.22, 8.749], [4.951, 9.85, 14.124], [9.772, 1.103, 6.696], [1.062, 6.982, 14.445], [5.046, 8.304, 7.137], [3.22, 8.6, 8.867], [7.223, 4.856, 10.37], [7.604, 6.396, 9.983], [6.85, 6.189, 6.7], [1.774, 9.123, 9.469], [0.929, 5.877, 7.924], [10.278, 2.436, 5.898], [2.24, 7.25, 11.664], [7.044, 1.832, 7.253], [9.809, -0.114, 17.648], [3.353, 2.907, 21.448], [3.021, 2.188, 15.938], [2.104, 6.399, 23.035], [6.208, 4.654, 23.459], [7.093, 4.49, 19.443], [3.634, 9.919, 19.263], [0.958, 4.65, 23.461], [2.105, 2.901, 23.035], [7.352, 0.934, 19.145], [8.602, 2.901, 21.449], [9.869, 1.206, 19.861], [9.371, 2.84, 17.794], [10.016, 8.149, 21.931], [7.354, 2.902, 23.035], [6.948, 6.257, 17.763], [3.259, 2.769, 19.345], [0.96, 8.15, 23.455], [4.767, 8.153, 21.93], [5.882, 9.903, 21.645], [4.312, 4.627, 19.72], [5.625, 4.71, 17.975], [7.017, 0.139, 15.905], [0.96, 1.152, 23.458], [8.602, 6.405, 21.448], [2.368, 0.842, 18.409], [2.352, 3.093, 14.334], [5.786, 8.003, 17.751], [3.401, 4.655, 23.407], [8.45, 6.381, 19.192], [0.63, 6.398, 21.645], [1.098, 7.086, 12.823], [4.761, 8.115, 19.783], [2.317, 8.396, 19.148], [8.674, 9.927, 19.317], [9.717, 8.081, 19.76], [0.632, 2.902, 21.645], [3.351, 9.901, 21.447], [2.307, 7.923, 14.948], [10.017, 4.65, 21.932], [5.741, 4.598, 15.827], [3.896, 3.26, 17.537], [0.468, 1.483, 18.136], [4.419, 6.462, 17.735], [8.652, 1.155, 23.406], [2.103, 9.9, 23.032], [3.033, 9.609, 14.055], [4.489, 1.22, 19.855], [1.765, 5.778, 18.332], [10.017, 1.152, 21.931], [6.209, 1.152, 23.46], [7.353, 6.402, 23.034], [8.119, 2.766, 19.346], [3.402, 8.152, 23.405], [3.217, 6.61, 19.346], [3.401, 1.154, 23.4], [7.427, 8.451, 18.798], [8.648, 4.653, 23.403], [4.767, 4.653, 21.932], [9.718, 4.715, 19.747], [8.652, 8.152, 23.407], [8.601, 9.903, 21.45], [0.335, 4.481, 18.007], [5.881, 2.902, 21.646], [3.352, 6.402, 21.448], [6.21, 8.155, 23.458], [6.575, 2.82, 17.41], [0.628, 9.901, 21.645], [4.964, 2.132, 15.3], [4.769, 1.152, 21.929], [7.355, 9.902, 23.036], [5.881, 6.404, 21.644], [5.97, 9.512, 11.41], [6.107, 0.759, 17.583], [0.67, 8.219, 17.323], [0.183, 2.623, 9.738], [1.309, 8.186, 10.665], [9.596, 6.063, 17.547], [1.182, 2.846, 16.734], [6.131, 8.148, 15.741], [10.185, 7.617, 14.926], [8.928, 6.42, 15.767], [9.506, 8.76, 12.465], [2.508, 0.309, 15.491], [5.986, 6.335, 13.917], [8.362, 1.348, 16.282]]}, "run_times": ["melt and quench of 2 cells with the learned potential PET-MAD, 64 runs (158 atoms): 1,966 to 4,964 s each on 4 vCPUs (AMD EPYC, Intel Xeon).", "r²SCAN relaxation, 126 runs (158 atoms): 101 to 1,729 s each on 16 vCPUs (AMD EPYC, Intel Xeon).", "HSE06 single point, 4 runs (158 atoms): 410 to 620 s each on 16 vCPUs (AMD EPYC)."]}